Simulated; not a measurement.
{"formula": "LaAgSb2", "space_group": "P4/nmm", "property": "relaxed structure and ground state", "method": {"name": "revTPSS", "program": "VASP 6.6.1", "in_general": "The crystal is relaxed with density functional theory in VASP, a plane-wave PAW code, using revTPSS, a meta-GGA functional, with spin. DFT starts from a learned potential's guess (PET-MAD or PET-OMat) where that lies near the starting structure, and from the starting structure too where the guess goes far. A few collinear magnetic orders are tried wherever a moment survives, and the relaxation keeps the starting symmetry unless such an order lowers it. All this is at 0 K, for perfectly ordered crystals, without zero-point energy, spin–orbit coupling, a Hubbard U or long-range dispersion forces. VASP gives the energies, forces and stresses, and our own optimiser moves the atoms and the cell, with the stress corrected for the finite cutoff.", "caveats": ["In our tests this functional took one or more elements, which it isn't run on, to energies that seem too low by over 0.1 eV per atom. A compound could do the same."]}, "structure": {"origin_choice": 2, "cell": {"a": 4.398, "c": 10.67}, "sites": [["La", "2c", 0.25, 0.25, 0.2575], ["Ag", "2a", 0.75, 0.25, 0], ["Sb", "2b", 0.75, 0.25, 0.5], ["Sb", "2c", 0.25, 0.25, 0.8302]], "relaxed_in": "revTPSS", "starting_structure": "a calculated one from the Materials Project", "before_relaxation": {"space_group": "P4/nmm", "origin_choice": 2, "cell": {"a": 4.403, "c": 11.067}, "sites": [["La", "2c", 0.25, 0.25, 0.263], ["Ag", "2a", 0.75, 0.25, 0], ["Sb", "2b", 0.75, 0.25, 0.5], ["Sb", "2c", 0.25, 0.25, 0.8333]]}}, "values": {"volume_Å3_per_atom": 25.8, "density_g_per_cm3": 7.89, "formation_energy_eV_per_atom": -0.812, "band_gap_eV": 0.0, "magnetic_order": "none"}, "notes_on_the_results": {"notes": ["Relaxed LaAgSb₂: space group P4/nmm, 8 atoms in the primitive cell, 25.80 Å³ per atom, 7.89 g/cm³", "Neighbours: La has 8 Sb (4 at 3.25 and 4 at 3.40 Å) and 4 Ag at 3.52 Å [distorted cuboctahedron]. Ag has 4 Sb at 2.85 Å, 4 Ag at 3.11 Å and 4 La at 3.52 Å. Sb1 has 4 Sb at 3.11 Å and 4 La at 3.40 Å. Sb2 has 4 Ag at 2.85 Å and 4 La at 3.25 Å.", "Formation energy: −0.812 eV per atom, from double hcp La (space group P6_3/mmc), fcc Ag (space group Fm-3m) and rhombohedral Sb (space group R-3m).", "Magnetism: no moments. No lower state came from starting with parallel spins.", "Band gap (revTPSS): none, so it is a metal. Its electrons could fill whole bands, but these overlap the next by at least 0.78 eV. The density of states at the Fermi level, averaged over about 0.1 eV, is 0.26 per eV per atom."]}, "run_times": {"this_calculation": ["VASP, revTPSS single point, 4 runs (8 atoms): from 5.6 min (147 k-points, light settings) to 20 min (256 k-points) on 4 vCPUs (AMD EPYC), summing to 38 min.", "The learned potential PET-OMat, finite-difference Hessian to precondition DFT's relaxation, 2 runs (8 atoms): 10 to 11 s each on 4 vCPUs.", "VASP, revTPSS relaxation, 2 runs (8 atoms): 9.0 min (100 k-points, 5 steps) and 18 min (256 k-points, 4 steps) on 16 vCPUs.", "VASP, revTPSS single point with band energies (8 atoms, 256 k-points, bands at 72 k-points): 8.1 min on 16 vCPUs (AMD EPYC).", "Together these used 12 vCPU-hours."]}}